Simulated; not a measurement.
{"formula": "Ca3Au9Al2", "space_group": "Immm", "property": "orbital make-up of the electronic states", "method": {"name": "r²SCAN, with Löwdin's projections of the states", "program": "our DFT code", "known_error": "In our tests on 61 crystals, our DFT code and VASP agreed within 0.05 eV on a centre and 1 point on a share nine times in ten, but another choice of orbitals often changes a share by 10 to 60% of itself, and typically moves a centre by 0.1 eV, or by 0.3 for an early metal's d and 0.7 for a metal's p."}, "notes": ["Our DFT code projects the states on free atoms' orbitals, made orthogonal by Löwdin's method, and our own script averages over energy, so counts and shares are approximate.", "A shell's centre is the mean energy of the middle 80% of its filled states, over all its element's atoms, and its marks are the means around their 10% and 90% points. Its count includes its share of the bonds, so a formally empty shell has one too.", "Energies are from the Fermi level, and states are counted down to −12 eV, or −17 for Al 3p. A shell may have gaps between its marks, so its centre is a mean and needn't be a level. Weight in a distant band can pull a mark far out, and the centre too.", "Densities of states are of both spins, and are converged to about 5%, except beside narrow peaks and in dips. Those at the Fermi level are averaged over about 0.1 eV, so beside a steep edge they take in its tail.", "The empty d shell of Ca is projected on for the shares, and not for the counts.", "The d shell of Ca is wide enough to take in part of the neighbours' states, so its weight at the Fermi level can be too high.", "These states are calculated without spin–orbit coupling, which would split Au 5d."], "caution": "Some of these results are doubtful; see the notes after them.", "values": {"filled_shells": {"Au 5d": {"electrons_per_atom": 9.7, "centre_eV": -4.77, "lower_mark_eV": -6.2, "upper_mark_eV": -3.1}, "Al 3p": {"electrons_per_atom": 2.5, "centre_eV": -3.89, "lower_mark_eV": -7.0, "upper_mark_eV": -0.4}}, "states_at_the_fermi_level_per_eV_per_atom": 0.29, "mean_states_per_eV_per_atom_in_ranges_from_the_fermi_level": {"−1.5 to 0 eV": 0.31, "−0.3 to 0 eV": 0.3, "0 to 0.3 eV": 0.33, "0 to 1.5 eV": 0.38}, "shares_at_the_fermi_level_percent": {"Al 3p": 21, "Ca 3d": 19, "Au 5d": 14, "the rest": 46}, "states_at_the_fermi_level_per_eV_per_atom_of_its_element": {"Ca 3d": 0.25, "Au 5d": 0.061, "Al 3p": 0.43}}, "structure": {"cell": {"a": 4.112, "b": 10.798, "c": 12.884}, "sites": [["Ca", "2a", 0, 0, 0], ["Ca", "4i", 0, 0, 0.2996], ["Au", "2d", 0.5, 0, 0.5], ["Au", "8l", 0, 0.2954, 0.1313], ["Au", "8l", 0, 0.3742, 0.3487], ["Al", "4h", 0, 0.201, 0.5]], "relaxed_in": "r²SCAN", "starting_structure": "a calculated one from the Alexandria database"}, "ground_state": {"method": "r²SCAN", "program": "our DFT code", "energy_above_hull_meV_per_atom": 59, "magnetic_order": "none"}, "notes_on_the_results": {"notes": ["Within 1.5 eV of the Fermi level the density of states, per eV and atom and averaged over about 0.1 eV, is highest (0.46) at +0.55 eV. Within 1.5 eV of the Fermi level it is lowest (0.27) at −0.90 eV.", "The rest of the states lies in shells that aren't named, such as most elements' outer s, or in no orbital, as between the atoms. At the Fermi level it is so large that the named shells are a poor description. Most metals' empty p shells aren't projected on, so their neighbours' counts and shares take in part of that weight."]}, "run_times": {"this_property": ["Our DFT code, r²SCAN single point with density of states, 2 runs (14 atoms, 9×9×9 k-mesh, 17×17×17 k-mesh for the density of states): 2.2 to 2.8 min each on 16 vCPUs (Intel Xeon).", "Of these, the runs added for the analysis of the shells (methods run: r²SCAN) used 35 vCPU-minutes.", "Of these, the runs added for the analysis of the Fermi level (methods run: r²SCAN) used 44 vCPU-minutes.", "A calculation may also rest on runs that weren't added for it."]}}